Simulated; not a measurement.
{"formula": "Li3W(PO4)2", "space_group": "C2/m", "property": "band gap", "method": {"name": "HSE06, without phonons or spin–orbit coupling", "program": "dft", "known_error": "In our one test on a magnet of a 4d or 5d metal HSE06's gap was about 2 eV wider than the measured one, and in 44 magnetic insulators of 3d metals it missed by 0.7 eV on average."}, "notes": ["Whether the gap is direct is judged in the zone of the magnetic cell, which is twice as large as the crystal's primitive cell and folds its bands.", "Excitations within a partly filled d shell can absorb light far below this gap.", "Spin–orbit coupling, which is left out, may change this gap.", "An atomic sphere holds only a third to three quarters of a 4d or 5d ion's spin.", "The remaining notes are on the crystal's structure and ground state.", "The gap in r²SCAN+U may be too narrow, but a U on Mo or W can also open a gap in a crystal that is really a metal.", "The magnetic orders were compared without spin–orbit coupling, which is strong on W, and can change which is lowest.", "r²SCAN+U can choose the wrong magnetic order, or give one to a crystal that really has none."], "caution": "Some of these results are doubtful; see the notes after them.", "values": {"band_gap_eV": 3.64, "gap_type": "indirect", "least_direct_gap_eV": 3.67, "band_gap_with_spin_orbit_eV": null, "sizes_of_the_largest_moments_within_atomic_spheres_μB": {"W": 1.53}}, "structure": {"cell": {"a": 8.342, "b": 5.529, "c": 6.136, "beta": 90.19}, "sites": [["Li", "2a", 0, 0, 0], ["Li", "4i", 0.3339, 0, 0.2196], ["W", "2c", 0, 0, 0.5], ["P", "4i", 0.3512, 0, 0.7376], ["O", "4i", 0.2425, 0, 0.9326], ["O", "4i", 0.2546, 0, 0.5227], ["O", "8j", 0.0332, 0.2771, 0.2589]], "relaxed_in": "r²SCAN+U (U = 3 eV on W)", "starting_structure": "a calculated one from the Alexandria database"}, "ground_state": {"method": "r²SCAN+U", "program": "dft", "energy_above_hull_meV_per_atom": 31, "band_gap_eV": 4.54, "band_gap_with_spin_orbit_eV": 4.44, "magnetic_order": "antiferromagnetic"}, "notes_on_the_results": {"notes": ["HSE06 can hold up moments and open a false gap in a compound of a 4d or 5d metal that is really a metal, as many ruthenates and molybdates are.", "HSE06 with spin–orbit coupling isn't set up here for magnets. The change that the coupling makes in r²SCAN+U would leave a gap of 3.53 eV, but what it does to this partly filled shell there needn't hold in HSE06.", "The remaining notes are on the crystal's structure and ground state.", "The lowest calculated mixture of competing phases rests on the fitted energy of W, with which that metal's compounds are usually off by 0.1 eV for each of its atoms, and seldom by over 0.3. Alloys and other metal-rich compounds of W are left out in r²SCAN+U, and one of them might lower the mixture."]}, "run_times": {"this_property": ["HSE06 single point with band energies (28 atoms, 24 k-points, bands at 6 k-points, spin-polarised): 1.7 min on 16 vCPUs (Intel Xeon).", "PBEsol+U single point (28 atoms, 12 k-points, spin-polarised): 12 s on 4 vCPUs (Intel Xeon).", "HSE06 single point (28 atoms, 24 k-points, spin-polarised): 16 s on 16 vCPUs (AMD EPYC).", "Together these used 33 vCPU-minutes."]}}